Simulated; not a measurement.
{"fragment": "Al(CH3CH(CH2)CH3)3I", "formula": "AlC12H27I", "abbreviations": {"CH3CH(CH2)CH3": "isobutyl, C4H9"}, "face": "η₂-CuAl(001)", "about": "Part of a network of reactions for the thermal atomic layer deposition of CuAl on itself. The slab was cut from the crystal at rev-vdW-DF2's lattice (a = 12.064, b = 4.085, c = 6.914 Å), and is 11.3 Å thick, with its lowest 70% of atoms held and Al and Cu outermost. That cell is monoclinic, with β = 124.9°. In rev-vdW-DF2 it had the lowest surface energy of 43 endings of 6 low-index faces that aren't polar, each in its smallest cell, at chemical potentials midway between those of the film's equilibria with its two neighbouring solids. In rev-vdW-DF2's tests of this slab with Cl, CO and an adatom, a finer k-mesh than the energies' moved an energy of adsorption by up to 0.02 eV (1.6%), a wider cell (where the site was the same) by 0.01 eV (1.1%), and more held layers by 0.05 eV (3.6%), where the percentages are of those energies' mean size. The film is taken to be this form of the crystal, though it may grow in another, or be amorphous.", "method": "Plane-wave PAW DFT. rev-vdW-DF2 made the structures and vibrations, from starts that learned potentials proposed, and r²SCAN+rVV10, optB88-vdW and RPBE are single points on those structures. optB88-vdW is close kin to rev-vdW-DF2, so their agreement shows little, and RPBE has no dispersion, so it binds large fragments too weakly. A star marks what is adsorbed. Each fragment is alone in its cell on a clean face, where a film that grows is crowded and rough. Energies are electronic, with no zero-point energy unless they say so. The slab is Al72Cu66, with its lowest 96 atoms held, in a cell of 1.48 nm² by 32.5 Å, with a dipole correction. Its k-mesh is 2×2 shifted for structures and 3×3 shifted for energies, which are extrapolated from a Gaussian smearing of 0.2 eV. Each energy had a search for lower electronic states. rev-vdW-DF2's also tested for a magnet, and the other methods have spin only where it found one. Free molecules and solids were relaxed in rev-vdW-DF2 too, in cells and meshes of their own, and each method has one cutoff for them and the slab. Atoms count as bonded within 1.22 times the sum of their covalent radii plus 0.1 Å, and hollows of different stacking aren't told apart. Wavenumbers are with the slab held still, so by the reduced mass the stretch of a bond to one of its atoms is too low, by up to about half where that atom is much the lighter.", "search": "The learned potential PET-MAD relaxed 112 starts, which were made by docking it at random sites. It then tried 96 changes to the lowest. Another learned potential relaxed 144 more starts. DFT relaxed 4 of the proposed structures.", "known_errors": ["Against 9 binding energies of H, O and small molecules on Ru, Rh and Ir, derived from measurements, the mean absolute error was 0.33 eV (29% of the mean size) in rev-vdW-DF2, 0.49 (43%) in r²SCAN+rVV10, 0.33 (29%) in optB88-vdW and 0.29 (25%) in RPBE. In rev-vdW-DF2, all of them were too strong. RPBE's error is mostly that of NH₃ and two alkanes, which it binds too weakly or not at all. In rev-vdW-DF2, 7 differences between them of over 0.2 eV (0.61 on average) were 25% off, and 100% had the right sign. So rev-vdW-DF2 missed our pass mark (0.2 eV and 25%, with differences under 50% off and 85% right in sign). Trends between faces are barely tested. No measured case had a halogen, a precursor or a large ligand, or was on Mo or a compound.", "In all 26 whole reactions that were checked against tabulated enthalpies (of metal halides, carbonyls and RuO₄), all four methods put the way from the gaseous precursor to the film too far uphill, by a mean 1.6 to 1.9 eV a molecule (47% to 57% of the mean size). Their spread doesn't show this error, and how it's shared among the steps is unknown.", "A random 75 early fragments were searched again, about three times as hard and from another seed. In rev-vdW-DF2 that found a state over 0.1 eV lower (3% of a mean formation energy) in 6 of them, by at most 0.8 eV. The larger ones among them had had about 50 to 65 starts on PET-MAD, where later ones have 112."], "first_starts_that_became_something_else_on_PET-MAD": {"Al(CH3CH(CH2)CH3)3* + I*": 19, "Al(CH3CH(CH2)CH3)2I* + CH3CH(CH2)CH3*": 18, "Al(CH3CH(CH2)CH3)2* + CH3CH(CH2)CH3* + I*": 6}, "formation_energy_eV": {"reaction": "Al(solid) + 12 CH4(g) + HI(g) → Al(CH3CH(CH2)CH3)3I* + 11 H2(g)", "rev-vdW-DF2": 4.68, "r²SCAN+rVV10": 5.45, "optB88-vdW": 4.18, "RPBE": 8.4, "range": "4.22 eV, 74% of their mean size (1.27 eV without RPBE)", "signs": "agree"}, "in_rev-vdW-DF2": {"bonded": "C to 1 Al; I to 1 Al", "bonds_to_the_slab_Å": {"C28–Al(s)": [2.54], "I41–Al(s)": [2.74]}, "own_bonds_Å": {"Al1–C2": 2.0, "C2–C5": 1.54, "C5–C7": 1.53, "C5–C11": 1.53, "Al1–C15": 1.99, "C15–C18": 1.54, "C18–C20": 1.53, "C18–C24": 1.53, "Al1–C28": 2.06, "C28–C31": 1.53, "C31–C33": 1.53, "C31–C37": 1.53, "Al1–I41": 2.88}, "bader_charge_e": -0.9, "bader_charges_e": {"Al1": 2.21, "C2": -0.66, "C5": 0.08, "C7": 0.01, "C11": 0.02, "C15": -0.67, "C18": 0.09, "C20": 0.03, "C24": 0.03, "C28": -0.69, "C31": 0.08, "C33": 0.02, "C37": 0.01, "I41": -0.74}, "work_function_eV": {"clean": 4.1, "with_it": 4.26}, "largest_move_of_a_slab_atom_Å": 0.26, "poses_and_their_eV_above_it_on_the_structures_mesh": [["I to 1 Al", 0.0], ["C to 1 Al; I to 1 Al", 0.0], ["C to 1 Al; I to 1 Cu", 0.24]], "structure_Å": "Al1 0.00 0.00 3.87; C2 1.69 1.01 3.53; H3 1.82 1.73 4.36; H4 1.55 1.64 2.63; C5 2.99 0.20 3.36; H6 2.91 -0.36 2.40; C7 4.21 1.12 3.26; H8 5.14 0.55 3.05; H9 4.36 1.67 4.20; H10 4.07 1.86 2.45; C11 3.19 -0.84 4.46; H12 2.35 -1.55 4.52; H13 4.11 -1.43 4.30; H14 3.28 -0.35 5.45; C15 -0.86 -0.16 5.65; H16 -1.95 -0.27 5.46; H17 -0.56 -1.11 6.14; C18 -0.64 1.00 6.64; H19 -0.72 1.96 6.09; C20 0.76 0.94 7.26; H21 0.93 1.78 7.95; H22 0.87 0.00 7.83; H23 1.55 0.96 6.50; C24 -1.71 1.01 7.73; H25 -2.72 1.11 7.31; H26 -1.56 1.85 8.44; H27 -1.68 0.07 8.31; C28 -0.22 -1.55 2.54; H29 0.84 -1.65 2.21; H30 -0.84 -1.01 1.78; C31 -0.82 -2.92 2.88; H32 -0.90 -3.52 1.93; C33 0.11 -3.71 3.80; H34 -0.29 -4.72 3.99; H35 1.11 -3.83 3.35; H36 0.23 -3.20 4.77; C37 -2.23 -2.80 3.45; H38 -2.22 -2.29 4.43; H39 -2.68 -3.80 3.59; H40 -2.89 -2.23 2.78; I41 -1.87 1.90 2.77; Al(s) 0.40 -1.45 0.08; Al(s) -0.96 2.37 0.23"}, "run_times": ["a search for a fragment's poses with the learned potential PET-MAD (179 atoms): 2,064 s on 16 vCPUs (AMD EPYC).", "relaxations with a learned potential, and not DFT (179 atoms): 48 s on one shared H100.", "rev-vdW-DF2 relaxation of a slab, 5 runs (138 to 179 atoms): 83 to 721 s each on 16 vCPUs (AMD EPYC, Intel Xeon).", "rev-vdW-DF2 single point on a slab, with a search for lower electronic states, 4 runs (138 to 179 atoms): 90 to 3,207 s each on 16 vCPUs (AMD EPYC, Intel Xeon).", "r²SCAN+rVV10 single point on a slab, with a search for lower electronic states, 2 runs (138 to 179 atoms): 339 to 1,130 s each on 16 vCPUs (AMD EPYC, Intel Xeon).", "optB88-vdW single point on a slab, with a search for lower electronic states, 2 runs (138 to 179 atoms): 152 to 156 s each on 16 vCPUs (AMD EPYC).", "RPBE single point on a slab, with a search for lower electronic states, 2 runs (138 to 179 atoms): 84 to 117 s each on 16 vCPUs (AMD EPYC).", "rev-vdW-DF2 force constants of an adsorbate by finite differences in the DFT code, 7 runs (179 atoms): 1,301 to 4,268 s each on 16 vCPUs (AMD EPYC, Intel Xeon)."]}